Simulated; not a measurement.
{"formula": "WMoSe2S2", "space_group": "P-6m2", "property": "point defect", "of": {"defect": "N on S's site"}, "method": {"name": "DD-RSH-CAM supercell at one k-point, with the atoms held where r²SCAN+rVV10 left them after a search in PBEsol, and corrected for its size", "program": "VASP 6.6.1, with our DFT code for the band gap and the permittivities, and pydefect 0.10.1 for the correction", "known_error": "Four deep acceptors' levels were 0.4 to 1.2 eV deeper than measured."}, "notes": ["Charges from +1 to −1 were calculated, in a supercell of 54 atoms whose images lie 9.7 Å apart. There, at one mean-value k-point, away from Γ, VASP relaxed seven defect structures with PBEsol, and then, with r²SCAN+rVV10, the best at each charge that the defect held. A relaxation stops, often at its first step in the second functional, once it is predicted to gain under 4 meV more in the first or 8 meV in the second, and that gain is counted. One that runs out of steps may have up to 50 meV left. The size correction (after Kumagai and Oba) uses a static permittivity of 6.1 to 14.9 by axis.", "Only the nearest neighbours are listed, so longer bonds may be left out."], "caution": "Some of these results are doubtful; see the notes after them.", "structure": {"cell": {"a": 3.232, "c": 12.814}, "sites": [["W", "1a", 0, 0, 0], ["Mo", "1d", "1/3", "2/3", 0.5], ["Se", "2g", 0, 0, 0.3687], ["S", "2h", "1/3", "2/3", 0.1204]], "relaxed_in": "r²SCAN+rVV10", "starting_structure": "a calculated one from the Alexandria database"}, "values": {"host_band_gap_eV": 1.31, "stable_charges": [0, -1], "transition_levels": [{"charges": "0/-1", "above_valence_band_eV": null, "below_conduction_band_eV": null}]}, "ground_state": {"method": "r²SCAN+rVV10", "program": "our DFT code", "energy_above_hull_meV_per_atom": 13, "magnetic_order": "none"}, "notes_on_the_results": {"notes": ["VASP then ran DD-RSH-CAM on two of the defect's structures and on the perfect cell, with the atoms held. Those are the states that were stable in r²SCAN or might become so, and the hybrid hasn't tested any other charge. The valence-band top is the perfect cell's highest level, moved by r²SCAN's step from its k-point to the true top, and the gap of 1.3 eV is DD-RSH-CAM's by our DFT code. These values leave out spin–orbit coupling, which narrows the ground state's gap by 0.04 eV. DD-RSH-CAM's share of exact exchange falls from 100% at short range to 8% at long range, which is the inverse of the crystal's electronic permittivity, and is half way between at 0.4 Å. Where a band edge is made of d levels whose shell isn't full, DD-RSH-CAM's gap can be far too wide: by 1 to 3 eV in the monoxides from MnO to NiO (Liu et al., 2020, J. Phys.: Condens. Matter 32, 015502). In our tests it is 0.7 eV too wide in TiO₂, whose shell is empty, and in LiCoO₂, whose cobalt has no moment, it is 6.5 eV where HSE06 gives 4.2.", "A carrier is widely spread in the hybrid. In so small a cell its exchange with itself and the size correction then make its level too deep, so that isn't settled. In our tests such acceptors came out 0.15 to 0.35 eV deeper than measured.", "As the Fermi level rises through the gap, the defect's charge goes from 0 to −1. (0/−1) isn't settled, and came out 0.56 eV above the valence-band top and 0.75 eV below the conduction-band bottom. No positive state was found to be stable in the gap.", "Counting from the valence-band top, the study from r²SCAN+rVV10's energies, in HSE06's gap of 1.3 eV, has (0/−1) shallow, about 0.087 eV from the valence-band top by a hydrogen-like model.", "At a charge of −1, it has 3 W at 2.04 Å, where S had 3 W at 2.42 Å, and lies 0.5 Å off the site. At a charge of 0, with one unpaired electron and 62% of the atoms' spin on one N and three W, it has 3 W at 2.01 to 2.04 Å, where S had 3 W at 2.42 Å, and lies 0.5 Å off the site.", "At a charge of 0 a carrier has a wide orbital, which in so small a cell gains up to 0.16 eV too much by exchange with itself, so it may be bound that much less.", "The remaining notes are on the crystal's structure and ground state.", "At its size, the gap in r²SCAN+rVV10 is typically 20 to 40% too narrow, by our tests, and can be under half the real one."]}, "run_times": {"this_property": ["Our DFT code, r²SCAN DFPT permittivity and Born charges with their ground state (6 atoms, 300 k-points, further k-points of its own for the field's response): 25 s on 16 vCPUs (Intel Xeon).", "Our DFT code, RPA@r²SCAN dielectric matrix at one q-point with its ground state (6 atoms, 9 k-points, 1,041 empty bands, 150 eV screening cutoff): 23 s on 16 vCPUs (Intel Xeon).", "Our DFT code, DD-RSH-CAM single point, 2 runs (6 atoms, 243 k-points): 37 to 69 s each on 16 vCPUs (Intel Xeon).", "Our DFT code, DD-RSH-CAM's screened stand-in single point with band energies (6 atoms, 243 k-points, bands at 2 k-points): 50 s on 16 vCPUs (AMD EPYC).", "Our DFT code, r²SCAN single point, 2 runs (6 atoms): 3 s (98 k-points) and 6 s (432 k-points) on 4 vCPUs (AMD EPYC).", "Our DFT code, r²SCAN single point with band energies, 3 runs (6 atoms): from 6 s (300 k-points, bands at 12 k-points) to 20 s (300 k-points, bands at 124 k-points) on 4 vCPUs, summing to 35 s.", "Our DFT code, HSE06 single point with band energies (6 atoms, 243 k-points, bands at 2 k-points): 54 s on 16 vCPUs (Intel Xeon).", "Our DFT code, HSE06 single point (6 atoms, 243 k-points): 59 s on 16 vCPUs (AMD EPYC).", "Our DFT code, r²SCAN DFPT Γ-point phonons, permittivity and Born charges with their ground state (6 atoms, 300 k-points, further k-points of its own for the field's response): 19 s on 16 vCPUs (AMD EPYC).", "pydefect, finite-size charge corrections, 7 runs: 2 to 3 s each on 4 vCPUs, summing to 17 s.", "Its runs, timed or not, include those on the perfect crystal, and the semilocal search for the defect's structures."]}}